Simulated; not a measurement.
{"series": "the passivants of one O vacancy (at O268, a vacancy of O) in a stack of nitrided SiO₂ on the polar faces of 4H-SiC, by the passivant", "what_changes": "the passivant", "about": "These values are gathered from the members' own records, and the series may have further members that aren't given here. A pair of members is compared in the methods that have both. The methods disagree on it if two put it in opposite orders, each by more than any stated margin, and it's otherwise too close to tell if one is within that margin. Signs are counted likewise. A percentage is null where the mean size is within the margin. Agreement between methods doesn't show that they're right.", "quantities": [{"quantity": "the binding energy against the free atoms or radicals, in eV, with the Fermi level at mid-gap in 4H-SiC", "methods_and_checks": ["Plane-wave PAW DFT, with waves that fade out about a cutoff of 510 eV and end at 561, the one k-point (¼, ¼, ¼) and 0.01 eV of Gaussian smearing. The meta-GGA r²SCAN and the screened hybrid HSE06 each relaxed all the atoms, at a fixed lattice. The learned potential PET-MAD proposed the forms. Each defect is in its lowest held charge, and a group such as OH is whole unless a note says otherwise. A layer's band edges are calculated apart, in the same functional on a k-mesh, and lined up by the potential at its inner atoms. They are the bulk material's, and lack a thin layer's confinement, though a monolayer's are those of the lone sheet. A crystal's have r²SCAN's shift from spin–orbit coupling, which nothing else has, and a glass's lie in the tails of its bands. Against 10 measured activation energies of H₂'s reaction with dangling bonds and of the H's loss, with zero-point terms, HSE06 was 0.35 eV off on average (16% of their size). That missed our marks, but beat predicting no change between like cases. The others' mean misses were: HISS 0.36 eV (17%), r²SCAN 0.39 eV (18%). At the Si and Ge of a channel, its barriers counted from H₂ in the gas were on average 0.33 eV too low (21%), and its energies to free an H atom 0.48 eV too high (18%). Some of the measured barriers count from H₂ dissolved in the oxide, which could move that first error by 0.1 eV (6%) either way. Those are all in Si, SiGe, SiC or SiO₂, and no other material's, passivant's or step's energy was checked. r²SCAN's anharmonic X–H stretches were on average 2.6% from 12 measured ones, some of them on free surfaces. That failed our check, as it did no better between like cases than predicting no change. Against 10 measured levels of dangling bonds at Si and SiC under SiO₂, HSE06 was 0.58 eV off on average (28% of the gap). That failed our check, as it did no better between like cases than predicting no change. On Si its +1/0 levels were on average 0.31 eV too low (28%), and its 0/−1 levels 0.13 eV too high (12%). On SiC those of a C adatom over a second-layer C, which may not be the measured centre, were 2.01 eV too high (62%). On the hollow site, which was tried afterwards, its +1/0 level was 0.43 eV too low (13%), and its 0/−1 level 0.92 eV too high (28%). Against 46 measured levels of main-group defects in bulk crystals, placed in the middle of such stacks' channels, HSE06 gave a value for 43, and was 0.13 eV off on average (7% of the gap). That missed our marks, but beat predicting no change between like cases. Against 24 measured levels of transition metals placed likewise, HSE06 was 0.18 eV off on average (13% of the gap). That passed our check. Against 9 measured levels in insulators, which are less surely assigned, HSE06 gave a value for 7, and was 0.54 eV off on average (8% of the insulator's calculated gap), mostly too low. That missed our marks, but beat predicting no change between like cases. Against 36 measured valence offsets at insulators, HSE06 was 0.73 eV off on average (36% of their size), mostly too low. That missed our marks, but beat predicting no change between like cases. HSE06's isotropic hyperfine couplings were a median of 22% from 9 measured ones. That missed our marks, but beat predicting no change between like cases."], "members": [{"member": "2 F", "HSE06": 10.74, "HISS": 11.13, "r²SCAN": 11.32}, {"member": "2 H", "note": "In HSE06's charge +4 the passivant has left the vacancy's neighbours, and bonds only to N187 and O273. That charge's energies and levels are those of the open vacancy with the passivant beside it. In HSE06's charge +3 the passivant has left the vacancy's neighbours, and bonds only to O266 and O232. That charge's energies and levels are those of the open vacancy with the passivant beside it. ", "HSE06": 5.66, "HISS": 5.9, "r²SCAN": 5.93}, {"member": "Cl", "note": "At mid-gap HSE06 has the charge 0 when bare, and +1 with the passivant.", "HSE06": 3.01, "HISS": 3.23, "r²SCAN": 3.09}, {"member": "F", "note": "At mid-gap HSE06 has the charge 0 when bare, and +1 with the passivant. With the passivant: In charge −1 the atoms ended in different forms in HSE06 and r²SCAN, so part of their difference is one of structure.", "HSE06": 5.12, "HISS": 5.43, "r²SCAN": 5.24}, {"member": "H", "note": "At mid-gap HSE06 has the charge 0 when bare, and +1 with the passivant. In HSE06's charge +2 the passivant has left the vacancy's neighbours, and bonds only to N188. That charge's energies and levels are those of the open vacancy with the passivant beside it. With the passivant: In HSE06's charge +2 one of the stack's own H atoms has left its bond (Si177–H183), which makes another defect. Its energy and levels include that reaction.", "HSE06": 2.3, "HISS": 2.45, "r²SCAN": 2.29}, {"member": "H and Cl", "HSE06": 5.92, "HISS": 6.15, "r²SCAN": 6.31}, {"member": "H and F", "HSE06": 8.21, "HISS": 8.53, "r²SCAN": 8.63}, {"member": "H and OH", "note": "With the passivant: In HSE06's charge +1 the defect's rebonding has left Si177 short of a bond, about 3 Å away and 0.8 Å into the 4H-SiC from interface 1, the Si face, (0001), of 4H-SiC under nitrided SiO₂. In charge +1 an unpaired electron is centred there. A carrier on such an atom counts as staying at the defect, but the place given and the model of the images don't follow it there. With the passivant: In HSE06's charge +1 one of the stack's own H atoms has left its bond (Si177–H183) to form H₂, which makes another defect. Its energy and levels include that reaction.", "HSE06": 7.07, "HISS": 7.35, "r²SCAN": 7.44}, {"member": "N", "note": "At mid-gap HSE06 has the charge 0 when bare, and −1 with the passivant. With the passivant: In HSE06's charge +1 the defect's rebonding has left Si144 short of a bond, about 4 Å away and 3.4 Å into the 4H-SiC from interface 1, the Si face, (0001), of 4H-SiC under nitrided SiO₂. A carrier on such an atom counts as staying at the defect, but the place given and the model of the images don't follow it there. ", "HSE06": 5.26, "HISS": 5.19, "r²SCAN": 5.56}, {"member": "NH", "note": "In HSE06's charge +4 the group has come apart, as H285 has left it. In HSE06's charge +3 the group has come apart, as H285 has left it. In HSE06's charge +2 the group has come apart, as H285 has left it. In HSE06's charge +1 the group has come apart, as H285 has left it. In HSE06's charge 0 the group has come apart, as H285 has left it. In HSE06's charge −1 the group has come apart, as H285 has left it. In HSE06's charge −2 the group has come apart, as H285 has left it. With the passivant: In HSE06 these atoms have left their sites in the clean stack, by up to 2.2 Å: in charge +4, +3, +2, +1 and 0, C181. The energies and levels of such a charge include that rearrangement. With the passivant: In charge +1 the atoms ended in different forms in HSE06 and r²SCAN, so part of their difference is one of structure. With the passivant: In HSE06's charge +4, +3, +2 and +1 the defect's rebonding has left Si168 short of a bond, about 4 Å away and 0.8 Å into the 4H-SiC from interface 1, the Si face, (0001), of 4H-SiC under nitrided SiO₂. In charge +1 an unpaired electron is centred there. In HSE06's charge +4 and +3 the defect's rebonding has left Si178 short of a bond, about 4 Å away and 1.0 Å into the 4H-SiC from interface 1, the Si face, (0001), of 4H-SiC under nitrided SiO₂. A carrier on such an atom counts as staying at the defect, but the place given and the model of the images don't follow it there. With the passivant: The starts as nitrite, in charge +6, lay too high to count or didn't keep that charge at the defect, in HSE06 too.", "HSE06": 6.46, "HISS": 6.67, "r²SCAN": 6.62}, {"member": "OH", "note": "At mid-gap HSE06 has the charge 0 when bare, and +1 with the passivant.", "HSE06": 4.79, "HISS": 5.09, "r²SCAN": 4.82}, {"member": "S", "HSE06": 4.72, "HISS": 4.86, "r²SCAN": 4.95}], "agreement": {"margin": 0.05, "all methods": {"on_each_member's_sign": {"agree": 12, "disagree": 0}, "on_each_pair's_order": {"agree": 64, "disagree": 2}}, "HISS against HSE06": {"on_each_member's_sign": {"agree": 12, "disagree": 0}, "on_each_pair's_order": {"agree": 65, "disagree": 1}, "mean_difference": 0.227, "mean_absolute_difference_as_percent_of_the_mean_size": 4.1, "mean_absolute_difference_in_changes_between_members_as_percent_of_their_mean_size": 5.0}, "r²SCAN against HSE06": {"on_each_member's_sign": {"agree": 12, "disagree": 0}, "on_each_pair's_order": {"agree": 65, "disagree": 1}, "mean_difference": 0.245, "mean_absolute_difference_as_percent_of_the_mean_size": 4.3, "mean_absolute_difference_in_changes_between_members_as_percent_of_their_mean_size": 8.3}}}, {"quantity": "the energy that passivation takes up, in eV, with atoms exchanged with their elements and the Fermi level at mid-gap in 4H-SiC", "methods_and_checks": ["Plane-wave PAW DFT, with waves that fade out about a cutoff of 510 eV and end at 561, the one k-point (¼, ¼, ¼) and 0.01 eV of Gaussian smearing. The meta-GGA r²SCAN and the screened hybrid HSE06 each relaxed all the atoms, at a fixed lattice. The learned potential PET-MAD proposed the forms. Each defect is in its lowest held charge, and a group such as OH is whole unless a note says otherwise. A layer's band edges are calculated apart, in the same functional on a k-mesh, and lined up by the potential at its inner atoms. They are the bulk material's, and lack a thin layer's confinement, though a monolayer's are those of the lone sheet. A crystal's have r²SCAN's shift from spin–orbit coupling, which nothing else has, and a glass's lie in the tails of its bands. Against 10 measured activation energies of H₂'s reaction with dangling bonds and of the H's loss, with zero-point terms, HSE06 was 0.35 eV off on average (16% of their size). That missed our marks, but beat predicting no change between like cases. The others' mean misses were: HISS 0.36 eV (17%), r²SCAN 0.39 eV (18%). At the Si and Ge of a channel, its barriers counted from H₂ in the gas were on average 0.33 eV too low (21%), and its energies to free an H atom 0.48 eV too high (18%). Some of the measured barriers count from H₂ dissolved in the oxide, which could move that first error by 0.1 eV (6%) either way. Those are all in Si, SiGe, SiC or SiO₂, and no other material's, passivant's or step's energy was checked. r²SCAN's anharmonic X–H stretches were on average 2.6% from 12 measured ones, some of them on free surfaces. That failed our check, as it did no better between like cases than predicting no change. Against 10 measured levels of dangling bonds at Si and SiC under SiO₂, HSE06 was 0.58 eV off on average (28% of the gap). That failed our check, as it did no better between like cases than predicting no change. On Si its +1/0 levels were on average 0.31 eV too low (28%), and its 0/−1 levels 0.13 eV too high (12%). On SiC those of a C adatom over a second-layer C, which may not be the measured centre, were 2.01 eV too high (62%). On the hollow site, which was tried afterwards, its +1/0 level was 0.43 eV too low (13%), and its 0/−1 level 0.92 eV too high (28%). Against 46 measured levels of main-group defects in bulk crystals, placed in the middle of such stacks' channels, HSE06 gave a value for 43, and was 0.13 eV off on average (7% of the gap). That missed our marks, but beat predicting no change between like cases. Against 24 measured levels of transition metals placed likewise, HSE06 was 0.18 eV off on average (13% of the gap). That passed our check. Against 9 measured levels in insulators, which are less surely assigned, HSE06 gave a value for 7, and was 0.54 eV off on average (8% of the insulator's calculated gap), mostly too low. That missed our marks, but beat predicting no change between like cases. Against 36 measured valence offsets at insulators, HSE06 was 0.73 eV off on average (36% of their size), mostly too low. That missed our marks, but beat predicting no change between like cases. HSE06's isotropic hyperfine couplings were a median of 22% from 9 measured ones. That missed our marks, but beat predicting no change between like cases."], "members": [{"member": "2 F", "HSE06": -9.19, "HISS": -9.83, "r²SCAN": -9.61}, {"member": "2 H", "note": "In HSE06's charge +4 the passivant has left the vacancy's neighbours, and bonds only to N187 and O273. That charge's energies and levels are those of the open vacancy with the passivant beside it. In HSE06's charge +3 the passivant has left the vacancy's neighbours, and bonds only to O266 and O232. That charge's energies and levels are those of the open vacancy with the passivant beside it. ", "HSE06": -1.13, "HISS": -1.37, "r²SCAN": -1.26}, {"member": "Cl", "note": "At mid-gap HSE06 has the charge 0 when bare, and +1 with the passivant.", "HSE06": -1.71, "HISS": -2.02, "r²SCAN": -1.79}, {"member": "F", "note": "At mid-gap HSE06 has the charge 0 when bare, and +1 with the passivant. With the passivant: In charge −1 the atoms ended in different forms in HSE06 and r²SCAN, so part of their difference is one of structure.", "HSE06": -4.35, "HISS": -4.78, "r²SCAN": -4.38}, {"member": "H", "note": "At mid-gap HSE06 has the charge 0 when bare, and +1 with the passivant. In HSE06's charge +2 the passivant has left the vacancy's neighbours, and bonds only to N188. That charge's energies and levels are those of the open vacancy with the passivant beside it. With the passivant: In HSE06's charge +2 one of the stack's own H atoms has left its bond (Si177–H183), which makes another defect. Its energy and levels include that reaction.", "HSE06": -0.04, "HISS": -0.19, "r²SCAN": 0.05}, {"member": "H and Cl", "HSE06": -2.35, "HISS": -2.68, "r²SCAN": -2.68}, {"member": "H and F", "HSE06": -5.17, "HISS": -5.62, "r²SCAN": -5.44}, {"member": "H and OH", "note": "With the passivant: In HSE06's charge +1 the defect's rebonding has left Si177 short of a bond, about 3 Å away and 0.8 Å into the 4H-SiC from interface 1, the Si face, (0001), of 4H-SiC under nitrided SiO₂. In charge +1 an unpaired electron is centred there. A carrier on such an atom counts as staying at the defect, but the place given and the model of the images don't follow it there. With the passivant: In HSE06's charge +1 one of the stack's own H atoms has left its bond (Si177–H183) to form H₂, which makes another defect. Its energy and levels include that reaction.", "HSE06": -4.42, "HISS": -4.86, "r²SCAN": -4.66}, {"member": "N", "note": "At mid-gap HSE06 has the charge 0 when bare, and −1 with the passivant. With the passivant: In HSE06's charge +1 the defect's rebonding has left Si144 short of a bond, about 4 Å away and 3.4 Å into the 4H-SiC from interface 1, the Si face, (0001), of 4H-SiC under nitrided SiO₂. A carrier on such an atom counts as staying at the defect, but the place given and the model of the images don't follow it there. ", "HSE06": -0.35, "HISS": -0.5, "r²SCAN": -0.77}, {"member": "NH", "note": "In HSE06's charge +4 the group has come apart, as H285 has left it. In HSE06's charge +3 the group has come apart, as H285 has left it. In HSE06's charge +2 the group has come apart, as H285 has left it. In HSE06's charge +1 the group has come apart, as H285 has left it. In HSE06's charge 0 the group has come apart, as H285 has left it. In HSE06's charge −1 the group has come apart, as H285 has left it. In HSE06's charge −2 the group has come apart, as H285 has left it. With the passivant: In HSE06 these atoms have left their sites in the clean stack, by up to 2.2 Å: in charge +4, +3, +2, +1 and 0, C181. The energies and levels of such a charge include that rearrangement. With the passivant: In charge +1 the atoms ended in different forms in HSE06 and r²SCAN, so part of their difference is one of structure. With the passivant: In HSE06's charge +4, +3, +2 and +1 the defect's rebonding has left Si168 short of a bond, about 4 Å away and 0.8 Å into the 4H-SiC from interface 1, the Si face, (0001), of 4H-SiC under nitrided SiO₂. In charge +1 an unpaired electron is centred there. In HSE06's charge +4 and +3 the defect's rebonding has left Si178 short of a bond, about 4 Å away and 1.0 Å into the 4H-SiC from interface 1, the Si face, (0001), of 4H-SiC under nitrided SiO₂. A carrier on such an atom counts as staying at the defect, but the place given and the model of the images don't follow it there. With the passivant: The starts as nitrite, in charge +6, lay too high to count or didn't keep that charge at the defect, in HSE06 too.", "HSE06": -2.99, "HISS": -3.37, "r²SCAN": -3.16}, {"member": "OH", "note": "At mid-gap HSE06 has the charge 0 when bare, and +1 with the passivant.", "HSE06": -4.4, "HISS": -4.86, "r²SCAN": -4.37}, {"member": "S", "HSE06": -1.88, "HISS": -2.17, "r²SCAN": -2.0}], "agreement": {"margin": 0.05, "all methods": {"on_each_member's_sign": {"agree": 11, "disagree": 0, "too_close_to_tell": 1}, "on_each_pair's_order": {"agree": 64, "disagree": 0, "too_close_to_tell": 2}}, "HISS against HSE06": {"on_each_member's_sign": {"agree": 11, "disagree": 0, "too_close_to_tell": 1}, "on_each_pair's_order": {"agree": 64, "disagree": 0, "too_close_to_tell": 2}, "mean_difference": -0.356, "mean_absolute_difference_as_percent_of_the_mean_size": 11.2, "mean_absolute_difference_in_changes_between_members_as_percent_of_their_mean_size": 5.7}, "r²SCAN against HSE06": {"on_each_member's_sign": {"agree": 11, "disagree": 0, "too_close_to_tell": 1}, "on_each_pair's_order": {"agree": 64, "disagree": 0, "too_close_to_tell": 2}, "mean_difference": -0.174, "mean_absolute_difference_as_percent_of_the_mean_size": 6.1, "mean_absolute_difference_in_changes_between_members_as_percent_of_their_mean_size": 7.0}}}, {"quantity": "the level +4/+3 with the passivant, in eV over the valence edge of 4H-SiC"}, {"quantity": "the level +1/0 with the passivant, in eV over the valence edge of 4H-SiC"}, {"quantity": "the level 0/−1 with the passivant, in eV over the valence edge of 4H-SiC"}, {"quantity": "the level +2/+1 with the passivant, in eV over the valence edge of 4H-SiC"}, {"quantity": "the level +2/0 with the passivant, in eV over the valence edge of 4H-SiC"}]}